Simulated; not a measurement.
{"material": "amorphous Si₇₉P₂₁ oxide", "family": "silicate glasses and oxynitrides", "design": {"base": "Si", "second": "P", "second_percent": 21, "third": null, "third_percent": 0, "fourth": null, "fourth_percent": 0, "nitrogen": 0}, "nominal_atomic_percent": {"O": 67.79, "P": 6.76, "Si": 25.44}, "method": "One cell of this glass, which learned potentials quenched from the melt and DFT then relaxed. One cell's values scatter about the glass's. Springs kept the hot anions from pairing. So fast a quench leaves more disorder than a real glass has, and the composition may really crystallise or unmix. VASP then calculated the cells in r²SCAN+rVV10 at one k-point, without spin. A cell counts as relaxed if no force is over 0.15 eV/Å. A learned potential proposes how the ions follow a strain or a field, and directions in which it slides are pinned. That can leave one cell's modulus a fifth too high. The moduli are Voigt's averages, an upper bound. Neighbours are counted within 1.32 times the cation's usual distance to its three nearest anions, and their means are over the cations. The mean bond length averages each kind of bond's median. The formation energy is from the elements' crystals and molecules, whose runs had their own cutoff and k-meshes, with no correction. The electrons' responses are plain r²SCAN's. The spectrum is of independent electrons on a finer mesh, with the empty bands raised by HSE06's shift. Tauc's line is fitted where α is 30,000 to 200,000 per cm, and no gap is given where it ends well below the cells' lowest transitions. The index is at 633 nm, from ε∞ in a finite field, with that spectrum's dispersion.", "check_against_measurements": {"summary": "Against measurements on dense films and bulk glasses of oxides and oxynitrides, this method's mean error, and its root-mean-square error in a change, were: density 1% low and 5% (45 cases); Young's modulus 18% low and 21% (29 cases); index 1% high and 3% (34 cases); dielectric constant κ 3% low and 37% (76 cases); Tauc gap 13% low and 23% (31 cases, and 1 with no value). Over amorphous materials of all sorts, they were 1% high and 2% for 50 bond lengths, and 1% high and 13% for 53 coordination numbers. No formation energy or thermal conductivity was compared.", "properties": {"density": {"bar": "met", "least_change_taken_as_resolved": "12%"}, "Young's modulus": {"bar": "missed, with an error in a change of 21% (23% among films), against a bar of 11% and 64% for predicting no change", "least_change_taken_as_resolved": "26%"}, "refractive index": {"bar": "missed, with an error in a change of 4.1% among films, against a bar of 3.5% and 19% for predicting no change", "least_change_taken_as_resolved": "7%"}, "dielectric constant κ": {"bar": "missed, with an error in a change of 37% (45% among films), against a bar of 15% and 90% for predicting no change", "least_change_taken_as_resolved": "45%"}, "Tauc gap": {"bar": "missed, with an error in a change of 23%, against a bar of 9% and 39% for predicting no change", "least_change_taken_as_resolved": "26%"}, "mean bond length": {"bar": "missed, with an error in a change of 2.7% among films, against a bar of 2% and 22% for predicting no change", "least_change_taken_as_resolved": "4%"}, "mean coordination number": {"bar": "missed, with an error in a change of 13% (15% among films), against a bar of 10% and 69% for predicting no change", "least_change_taken_as_resolved": "17%"}}}, "atoms_in_the_cell": {"O": 67, "P": 6, "Si": 26}, "density_g_per_cm3": 2.35, "youngs_modulus_gpa": 68.925, "mean_coordination": 4.0, "mean_bond_length_angstrom": 1.606, "formation_energy_ev_per_atom": -2.848, "bulk_modulus_gpa": 36.856, "shear_modulus_gpa": 29.001, "failures": [], "structure_from_the_learned_potential": {"cubic_cell_side_angstrom": 11.206, "positions_angstrom": {"O": [[9.261, 8.12, 10.105], [3.31, 9.025, 0.448], [5.783, 9.314, 7.372], [10.104, 7.744, 1.282], [9.783, 8.709, 7.448], [9.424, 0.105, 7.218], [10.786, 9.99, 5.374], [1.878, 8.271, 8.374], [8.364, 5.136, 1.616], [8.879, 1.888, 8.831], [7.508, 4.197, 3.96], [11.194, 1.081, 2.061], [3.298, 10.316, 7.523], [2.095, 3.357, 0.291], [4.606, 2.007, 9.382], [10.083, 3.3, 1.039], [5.696, 8.705, 1.703], [3.082, 4.064, 4.915], [0.042, 9.005, 2.966], [4.559, 2.076, 4.166], [8.221, 3.842, 10.411], [7.466, 7.301, 7.839], [7.02, 1.746, 4.873], [3.392, 8.602, 2.976], [4.779, 4.566, 8.508], [0.242, 6.121, 8.316], [6.989, 0.508, 7.883], [4.407, 11.184, 10.934], [6.209, 6.272, 11.034], [1.509, 10.895, 3.789], [10.013, 5.641, 10.903], [0.629, 10.446, 7.739], [6.703, 8.866, 9.715], [4.205, 8.909, 5.449], [2.075, 10.488, 9.897], [8.695, 10.666, 9.502], [9.756, 7.188, 3.648], [8.758, 1.062, 1.054], [7.98, 9.585, 0.607], [3.58, 3.852, 2.356], [0.787, 6.566, 2.578], [8.188, 8.083, 5.504], [2.678, 6.058, 9.461], [9.213, 2.217, 3.37], [4.336, 2.188, 0.75], [6.446, 1.344, 11.029], [2.083, 2.069, 3.272], [9.76, 4.312, 8.363], [7.211, 6.707, 3.467], [9.556, 6.171, 6.736], [4.882, 7.196, 8.565], [0.171, 4.425, 6.397], [3.143, 5.883, 6.954], [0.608, 7.453, 10.488], [6.546, 11.127, 2.081], [6.887, 2.44, 2.247], [2.268, 0.143, 1.28], [5.813, 5.101, 2.067], [5.373, 4.97, 6.03], [7.911, 9.161, 3.154], [5.237, 2.523, 6.712], [4.357, 4.569, 0.136], [3.683, 6.544, 4.515], [4.114, 6.7, 1.267], [7.217, 3.844, 7.864], [1.712, 8.477, 4.949], [5.074, 0.093, 5.771]], "P": [[3.423, 3.498, 0.85], [4.919, 1.425, 10.667], [8.372, 0.486, 8.329], [10.893, 7.519, 2.613], [10.615, 5.182, 7.37], [5.229, 5.732, 0.762]], "Si": [[8.445, 3.478, 8.845], [10.478, 10.092, 6.957], [4.145, 8.291, 1.605], [10.294, 7.217, 10.96], [3.31, 2.994, 3.737], [7.014, 9.597, 1.886], [7.269, 5.265, 2.778], [2.002, 9.885, 8.387], [2.93, 10.537, 0.052], [8.755, 7.57, 6.918], [9.163, 4.461, 0.385], [6.172, 8.131, 8.378], [4.58, 10.001, 6.567], [8.268, 7.811, 3.941], [9.861, 1.937, 1.887], [3.825, 5.342, 5.583], [1.478, 0.754, 2.568], [5.685, 3.946, 7.31], [7.669, 2.611, 3.682], [8.151, 9.294, 10.252], [3.233, 8.09, 4.495], [0.734, 9.601, 4.318], [7.165, 1.178, 1.283], [5.484, 1.595, 5.425], [3.901, 5.917, 8.403], [1.369, 6.954, 9.153]]}}, "structure_relaxed_by_dft": {"cubic_cell_side_angstrom": 11.199, "positions_angstrom": {"O": [[9.253, 8.13, 10.104], [3.333, 9.028, 0.427], [5.775, 9.295, 7.375], [10.079, 7.72, 1.295], [9.763, 8.697, 7.446], [9.407, 0.095, 7.214], [10.767, 9.964, 5.36], [1.882, 8.26, 8.372], [8.352, 5.13, 1.609], [8.865, 1.882, 8.811], [7.487, 4.207, 3.962], [11.198, 1.084, 2.059], [3.293, 10.303, 7.504], [2.102, 3.306, 0.312], [4.635, 2.053, 9.385], [10.093, 3.309, 1.036], [5.703, 8.698, 1.703], [3.074, 4.06, 4.919], [0.051, 8.976, 2.955], [4.58, 2.087, 4.17], [8.226, 3.834, 10.4], [7.449, 7.285, 7.861], [7.036, 1.744, 4.876], [3.388, 8.591, 2.961], [4.778, 4.572, 8.503], [0.219, 6.139, 8.313], [6.977, 0.5, 7.872], [4.402, 0.0, 10.893], [6.202, 6.233, 11.003], [1.508, 10.874, 3.778], [10.001, 5.645, 10.884], [0.621, 10.423, 7.725], [6.689, 8.866, 9.73], [4.213, 8.906, 5.431], [2.07, 10.486, 9.88], [8.678, 10.669, 9.495], [9.737, 7.195, 3.663], [8.76, 1.069, 1.06], [7.979, 9.601, 0.617], [3.592, 3.839, 2.36], [0.755, 6.53, 2.587], [8.151, 8.062, 5.515], [2.658, 6.035, 9.464], [9.217, 2.236, 3.366], [4.362, 2.188, 0.755], [6.455, 1.336, 11.02], [2.104, 2.051, 3.276], [9.772, 4.296, 8.338], [7.195, 6.718, 3.441], [9.533, 6.158, 6.742], [4.857, 7.201, 8.597], [0.189, 4.462, 6.381], [3.144, 5.89, 6.952], [0.605, 7.458, 10.493], [6.533, 11.135, 2.086], [6.889, 2.453, 2.245], [2.281, 0.142, 1.272], [5.8, 5.1, 2.055], [5.371, 4.969, 6.026], [7.908, 9.175, 3.168], [5.251, 2.521, 6.715], [4.334, 4.562, 0.141], [3.69, 6.538, 4.508], [4.12, 6.701, 1.241], [7.22, 3.852, 7.858], [1.714, 8.462, 4.948], [5.079, 0.09, 5.765]], "P": [[3.429, 3.478, 0.861], [4.934, 1.439, 10.655], [8.358, 0.484, 8.319], [10.869, 7.494, 2.621], [10.611, 5.19, 7.361], [5.222, 5.719, 0.747]], "Si": [[8.451, 3.477, 8.831], [10.46, 10.076, 6.944], [4.151, 8.289, 1.593], [10.28, 7.221, 10.959], [3.317, 2.989, 3.745], [7.011, 9.605, 1.897], [7.255, 5.268, 2.768], [1.999, 9.876, 8.372], [2.936, 10.538, 0.036], [8.73, 7.555, 6.927], [9.162, 4.462, 0.38], [6.156, 8.122, 8.397], [4.585, 9.99, 6.558], [8.246, 7.815, 3.949], [9.869, 1.948, 1.886], [3.821, 5.341, 5.582], [1.488, 0.747, 2.563], [5.686, 3.947, 7.311], [7.672, 2.621, 3.685], [8.141, 9.303, 10.256], [3.236, 8.083, 4.484], [0.732, 9.581, 4.31], [7.167, 1.187, 1.287], [5.499, 1.591, 5.429], [3.888, 5.916, 8.409], [1.359, 6.949, 9.156]]}}, "run_times": ["melt and quench on the learned potential PET-MAD-S 1.6, 6 runs (96 to 103 atoms): 3,487 to 7,822 s each on 4 vCPUs (AMD EPYC, Intel Xeon).", "r²SCAN+rVV10 relaxation in VASP, 6 runs (96 to 103 atoms): 222 to 400 s each on 16 vCPUs (AMD EPYC, Intel Xeon).", "r²SCAN response to a field in VASP, 4 runs (96 to 103 atoms): 679 to 1,513 s each on 16 vCPUs (AMD EPYC, Intel Xeon).", "r²SCAN+rVV10 force constants in VASP, 4 runs (96 to 103 atoms): 405 to 556 s each on 16 vCPUs (AMD EPYC, Intel Xeon).", "r²SCAN+rVV10 elastic constants in VASP, 6 runs (96 to 103 atoms): 560 to 1,078 s each on 16 vCPUs (AMD EPYC, Intel Xeon).", "HSE06 levels in VASP, 4 runs (96 to 103 atoms): 90 to 153 s each on 16 vCPUs (AMD EPYC).", "r²SCAN optical spectrum in VASP, 4 runs (96 to 103 atoms): 426 to 744 s each on 16 vCPUs (AMD EPYC, Intel Xeon).", "r²SCAN response to a field in VASP (again, by damped steps, as the Born charges had missed their sum rule), 2 runs (99 to 103 atoms): 1,338 to 1,549 s each on 16 vCPUs (AMD EPYC, Intel Xeon)."]}